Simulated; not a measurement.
{"formula": "AgBiSCl2", "space_group": "Cmcm", "property": "self-trapping of a carrier as a small polaron", "of": {"carrier": "electron"}, "method": {"name": "r²SCAN supercell at one k-point, searched from several distortions in PBEsol, with the carrier's self-interaction avoided by taking its energy from an orbital of the distorted, neutral cell and its forces from a run with a twentieth of it, and corrected for the cell's size", "program": "VASP 6.6.1, with our DFT code for the permittivities, and pydefect 0.10.1 for the correction", "known_error": "In 34 cases in oxides and halides, of which only three were free holes, it agreed with measurement on whether a carrier traps itself."}, "notes": ["A starting distortion around a single atom was calculated for Bi, and for no other element.", "The values leave out spin–orbit coupling.", "The remaining notes are on the crystal's structure and ground state.", "r²SCAN puts Cu's and Ag's filled d levels too high, so such a compound's gap is typically 1 to 2 eV too narrow, and can close.", "With spin–orbit coupling a gap in r²SCAN is usually too narrow, so it needn't be nearer the real one than the gap without."], "caution": "Some of these results are doubtful; see the notes after them.", "values": {"trapping_energy_eV": 0.0}, "structure": {"cell": {"a": 4.022, "b": 13.846, "c": 8.741}, "sites": [["Ag", "4a", 0, 0, 0], ["Bi", "4c", 0, 0.2911, 0.25], ["S", "4c", 0, 0.9186, 0.25], ["Cl", "8f", 0, 0.3427, 0.5614]], "relaxed_in": "r²SCAN", "starting_structure": "a measured one from the Crystallography Open Database"}, "ground_state": {"method": "r²SCAN", "program": "our DFT code", "energy_above_hull_meV_per_atom": 0, "magnetic_order": "none"}, "notes_on_the_results": {"notes": ["The supercell has 50 atoms, and its images lie 11.3 Å apart. In that cell, at one mean-value k-point, away from Γ, VASP relaxed three starting distortions with PBEsol, and then with r²SCAN the two lowest that stayed localised. In r²SCAN, at that k-point, the undistorted cell's lowest empty orbital is 69% on Bi, 19% on S and 10% on Cl, counting only what lies within spheres about the atoms, which would miss much of it if it is s-like. The electron's level is the energy of the lowest empty orbital of the distorted, neutral cell.", "A localised electron is only metastable, and costs 0.35 eV more than a free one at the conduction-band bottom. So the trapping energy is given as 0. Its level lies 0.52 eV below that edge, and the distortion costs 0.87 eV.", "53% of its orbital is on one Bi, with 13% in all on two S nearby. The Bi's 2 bonds to S, of 2.68 Å, lengthen by 0.04 Å, and its 2 bonds to Cl, of 2.81 Å, shorten by 0.02 Å. The Bi moves 0.40 Å relative to those neighbours.", "These energies already include pydefect's correction for the cell's small size, mostly for the ions' polarisation beyond it. It lowers the electron's energy by 0.22 eV and deepens its level by 0.46 eV, but those parts depend on the supercell, and only the totals belong to the crystal. The correction uses a high-frequency permittivity of 5.6 to 6.9 by axis, and a static permittivity taken as 14 to 166 by axis. In our DFT code's perturbation theory with r²SCAN a polar vibration is too near zero in frequency to fix the permittivity, and that vibration is taken as real and very soft."]}, "run_times": {"this_property": ["Our DFT code, r²SCAN single point, 2 runs (10 atoms): 8 s (40 k-points) and 18 s (162 k-points) on 4 vCPUs (AMD EPYC).", "Our DFT code, r²SCAN DFPT Γ-point phonons, permittivity and Born charges with their ground state (10 atoms, 120 k-points, further k-points of its own for the field's response): 61 s on 16 vCPUs (AMD EPYC).", "Our DFT code, r²SCAN DFPT Γ-point phonons with their ground state (10 atoms, 400 k-points): 73 s on 16 vCPUs (AMD EPYC).", "pydefect, finite-size charge corrections, 5 runs: 3 to 10 s each on 4 vCPUs (AMD EPYC), summing to 30 s."]}}